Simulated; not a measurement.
{"formula": "RbBa2Ni2F11", "space_group": "I4/mmm", "property": "orbital make-up of the electronic states", "method": {"name": "r²SCAN+U (U = 2.4 eV on Ni), with Löwdin's projections of the states", "program": "our DFT code", "known_error": "In our tests on eleven compounds of Cr to Ni, VASP's U, which acts on other orbitals than our DFT code's, gave the d states 1 to 9 points more of the valence edge, in one made the lowest empty state another band's, and moved the d states' centre up by up to 0.4 eV and the anion's p down by up to 0.6 in the five where those were compared, while another choice of orbitals often changes a share by 10 to 60% of itself."}, "notes": ["Our DFT code projects the states on free atoms' orbitals, made orthogonal by Löwdin's method, and our own script averages over energy, so counts and shares are approximate.", "A shell's centre is the mean energy of the middle 80% of its filled states, over all its element's atoms, and its marks are the means around their 10% and 90% points. Its count includes its share of the bonds, so a formally empty shell has one too.", "What a shell has below the lowest energy that is counted, as in the 2s bands of N, O and F, is left out, so its count can be short.", "Energies are from the valence-band top, and states are counted down to −12 eV, or −17 for Rb 4p and Ba 5p. A shell may have gaps between its marks, so its centre is a mean and needn't be a level. Weight in a distant band can pull a mark far out, and the centre too.", "The U lowers the filled states of the shell that it acts on and raises the empty ones, so these figures depend on its size.", "The shares of the highest filled and the lowest empty state are means over any states that are degenerate with them. Those within 0.3 eV can differ, since a flatter band nearby can outweigh that state.", "The rest of the states lies in shells that aren't named, such as most elements' outer s, or in no orbital, as between the atoms. Most metals' empty p shells aren't projected on, so their neighbours' counts and shares take in part of that weight.", "The empty d shell of Ba is projected on for the shares, and not for the counts.", "The d shell of Ba is wide enough to take in part of the neighbours' states, so its weight in the filled states can be too high.", "These states are calculated without spin–orbit coupling, which would split Ba 5p and Rb 4p.", "The remaining notes are on the crystal's structure and ground state.", "In our tests on five chlorides and bromides, the gap in r²SCAN with a U was up to 1.5 eV too narrow. We have tested no fluoride, whose gap may be several eV too narrow.", "r²SCAN+U can choose the wrong magnetic order, or give one to a crystal that really has none."], "caution": "The crystal's structure or ground state is in some doubt; see the notes after the results.", "structure": {"cell": {"a": 5.723, "c": 15.713}, "sites": [["Rb", "2a", 0, 0, 0], ["Ba", "4d", 0, 0.5, 0.25], ["Ni", "4e", 0, 0, 0.378], ["F", "2b", 0, 0, 0.5], ["F", "4e", 0, 0, 0.249], ["F", "16m", 0.2244, 0.2244, 0.3709]], "relaxed_in": "r²SCAN+U (U = 2.4 eV on Ni)", "starting_structure": "a calculated one, made by putting other elements into a structure from the Materials Project or the Crystallography Open Database and relaxing it with the learned potential PET-OMat"}, "values": {"filled_shells": {"Rb 4p": {"electrons_per_atom": 6.0, "centre_eV": -7.61, "lower_mark_eV": -7.7, "upper_mark_eV": -7.6}, "Ba 5p": {"electrons_per_atom": 6.0, "centre_eV": -9.6, "lower_mark_eV": -9.8, "upper_mark_eV": -8.4}, "Ni 3d": {"electrons_per_atom": 7.9, "centre_eV": -3.06, "lower_mark_eV": -5.0, "upper_mark_eV": -0.7}, "F 2p": {"electrons_per_atom": 5.7, "centre_eV": -2.55, "lower_mark_eV": -4.6, "upper_mark_eV": -1.1}}, "shares_within_0.3_eV_of_the_valence_band_top_percent": {"F 2p": 60, "Ni 3d": 37, "the rest": 2}, "shares_within_0.3_eV_of_the_conduction_band_bottom_percent": {"Ni 3d": 53, "F 2p": 44, "Ba 5d": 1, "the rest": 2}, "shares_of_the_highest_filled_state_percent": {"F 2p": 62, "Ni 3d": 36, "the rest": 2}, "shares_of_the_lowest_empty_state_percent": {"Ni 3d": 54, "F 2p": 42, "Ba 5d": 1, "the rest": 3}}, "ground_state": {"method": "r²SCAN+U", "program": "our DFT code", "energy_above_hull_meV_per_atom": 13, "magnetic_order": "antiferromagnetic"}, "notes_on_the_results": {"notes": ["The highest energy at which Rb 4p holds most of the states is −7.58 eV, and the next band begins 2.05 eV above that. The highest energy at which Ba 5p holds most of the states is −9.33 eV, and the next band begins 1.65 eV above that.", "The remaining notes are on the crystal's structure and ground state.", "The electrons with a U may settle in several states, and this is the lowest that a search found in this cell."]}, "run_times": {"this_property": ["Our DFT code, r²SCAN+U single point with density of states, 2 runs (32 atoms, 75 k-points, 400-point k-mesh for the density of states, spin-polarised): 2.8 to 3.3 min each on 16 vCPUs (Intel Xeon).", "Of these, the runs added for the analysis of the shells (methods run: r²SCAN+U) used 52 vCPU-minutes.", "Of these, the runs added for the analysis of the band edges (methods run: r²SCAN+U) used 44 vCPU-minutes.", "A calculation may also rest on runs that weren't added for it."]}}